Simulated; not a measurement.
{"material": "P6₃/mmc Ti₂AlC(0001) on C2/m Nb₂Se(100)", "family": "joints between two conductors", "design": {"substrate": "Nb2Se", "film": "Ti2AlC", "fit": 1}, "method": "One abrupt interface between two stoichiometric slabs in vacuum, at 0 K, with the film strained to the substrate. Indices are on the axes of each space group's standard setting. Each crystal was relaxed beforehand in r²SCAN+rVV10 in VASP. The learned potential PET-MAD ranked its faces and endings, and with D3 chose the arrangement, and but for magnetic metals and some other magnets set the film's thinning and inner displacements and each slab's far face, which DFT holds as they are. r²SCAN+rVV10 in our DFT code (PAW, 480 eV, dipole correction) relaxed up to 6 Å on each side of the interface, and the same atoms of each slab alone, for up to three pairs of endings. The values are those of the pair with the highest work of separation less the cost of its two cuts, which is the potential's less what the bare slabs gain in DFT.", "check_against_measurements": {"summary": "The works were compared with published values for 30 pairs. The 6 pairs of solid elements, whose values rest on estimated surface energies, were 0.27 J/m² off (root mean square), but the 24 of a metal on a carbide, nitride or boride, mostly measured as liquid drops and then raised by 28% (the median by which the solid metals' calculated surface energies exceed their liquids' measured surface tensions), were 1.3 J/m² too high on average, and their differences hardly beat predicting none (1.15 against 1.26 J/m²). The work functions of 41 faces, nearly all of elements, were 0.31 eV off, and 0.11 eV too low on average. Works between other compounds, and the distance, are unchecked. About a fifth of the library was added after this comparison: most of its magnets, ordered alloys and semimetals, every crystal of over 24 atoms, and those with Pr, Nd or a noble gas.", "properties": {"work of separation": {"bar": "missed, with an error in a change of 1.18 J/m², against a bar of 0.45 and 1.44 for predicting no change", "least_change_taken_as_resolved": "1.45 J/m²"}, "contact potential": {"bar": "missed, with an error in a change of 0.41 eV, against a bar of 0.30 and 0.82 for predicting no change", "least_change_taken_as_resolved": "0.45 eV"}}}, "warnings": ["Nothing tests how far the two crystals would react in time, or whether this interface could be grown. Other faces, endings or oxygen contents can give very different values."], "substrate": {"formula": "Nb2Se", "space_group": "C2/m", "lattice_lengths_A": [13.995, 3.426, 9.312], "face": "(100)", "cells_in_the_ending": 1, "outer_planes_before_relaxing": "Nb₂Se, Se at 0.9 Å, Nb at 2.0 Å, Nb₂ at 2.4 Å", "on_the_relaxed_bare_face": "each element's outermost atom lies at a depth of 0.0 Å for Se and 0.2 Å for Nb", "bare_work_function_eV": 4.02}, "film": {"formula": "Ti2AlC", "space_group": "P6_3/mmc", "lattice_lengths_A": [3.052, 3.052, 13.682], "face": "(0001)", "cells_in_the_ending": 1, "outer_planes_before_relaxing": "Ti, C at 1.1 Å, Ti at 2.3 Å", "on_the_relaxed_bare_face": "each element's outermost atom lies at a depth of 0.0 Å for Ti, 1.1 Å for C and 4.6 Å for Al", "note": "The lattice lengths are the unstrained crystal's, and the bare levels the strained film's.", "bare_work_function_eV": 4.82}, "fit": "12 cells of Ti₂AlC(0001) on 3 of Nb₂Se(100), with [1-210] along [001], in 95.7 Å² and 168 atoms; the film is strained by +1.7% and −2.8% in the plane and +0.4% along its normal", "values": {"work_of_separation_J_per_m2": 3.05, "shortest_distance_across_A": 2.46, "contact_potential_eV": 0.8}, "standard_errors": {}, "definitions": {"work_of_separation_J_per_m2": "The energy to part the interface into two relaxed slabs, with the film still strained.", "shortest_distance_across_A": "The shortest distance between an atom of the substrate and one of the film.", "contact_potential_eV": "The film's work function less the substrate's, on the bare faces that join."}, "search": ["the learned potential PET-MAD, with D3's dispersion, relaxed 32 placings of 2 pairs of endings, and has a work of separation of 3.67 J/m² for this one", "Nb₂Se ends, before relaxing and in one cell of its face, in Nb₂Se, Se at 0.9 Å, Nb at 2.0 Å, Nb₂ at 2.4 Å", "Ti₂AlC ends, before relaxing and in one cell of its face, in Ti, C at 1.1 Å, Ti at 2.3 Å"], "other_endings": ["in the same DFT with Ti₂AlC ending in Al, Ti at 2.3 Å, which ranks 1.22 J/m² behind: contact potential +0.24 eV and work of separation 1.83 J/m², with a bare work function of 4.26 eV for Ti₂AlC and Al–Se nearest across (its joined cell's furthest atom, of Al, moved 0.77 Å)"], "bonding": "shortest distance across 2.46 Å (Ti–Se, the film's atom first); contacts within 1.17 times their covalent radii and 0.7 Å of both atoms' shortest: Ti–Se 11.5 per nm² at 2.46–2.87 Å, Ti–Nb 12.5 per nm² at 2.66–3.24 Å", "structure": {"cell_A": [[0.0, 9.312, 0.0], [-10.279, 0.0, 0.0], [0.0, 0.0, 40.32]], "symbols": "Se Nb Nb Se Nb Nb Nb Nb Se Nb Nb Se Se Nb Nb Se Nb Nb Nb Nb Se Nb Nb Se Se Nb Nb Se Nb Nb Nb Nb Se Nb Nb Se Se Nb Nb Se Nb Nb Nb Nb Se Nb Nb Se Se Nb Nb Se Nb Nb Nb Nb Se Nb Nb Se Se Nb Nb Se Nb Nb Nb Nb Se Nb Nb Se Al Ti C Ti Al Ti C Ti Al Ti C Ti Al Ti C Ti Al Ti C Ti Al Ti C Ti Al Ti C Ti Al Ti C Ti Al Ti C Ti Al Ti C Ti Al Ti C Ti Al Ti C Ti Al Ti C Ti Al Ti C Ti Al Ti C Ti Al Ti C Ti Al Ti C Ti Al Ti C Ti Al Ti C Ti Al Ti C Ti Al Ti C Ti Al Ti C Ti Al Ti C Ti Al Ti C Ti", "substrate_atoms": 72, "positions_from_the_learned_potential_A": [[-5.14, 2.31, 7.44], [-6.85, 4.33, 7.59], [-5.14, 6.53, 7.94], [-6.85, 8.54, 8.3], [-6.85, 1.6, 9.42], [-5.14, 3.94, 9.79], [-3.43, 6.26, 10.09], [-5.14, 8.63, 10.38], [-5.14, 1.71, 11.43], [-6.85, 3.66, 12.21], [-5.14, 5.97, 12.23], [-3.43, 7.96, 12.36], [-3.43, 1.97, 14.47], [-5.14, 3.96, 14.6], [-3.43, 6.27, 14.62], [-5.15, 8.25, 15.36], [-5.14, 1.36, 16.49], [-6.86, 3.68, 16.78], [-5.11, 6.02, 16.96], [-3.48, 8.45, 17.38], [-3.49, 1.29, 19.38], [-5.18, 3.36, 18.95], [-3.32, 5.66, 19.15], [-5.1, 7.66, 19.42], [-1.71, 2.31, 7.44], [-3.43, 4.33, 7.59], [-1.71, 6.53, 7.94], [-3.43, 8.54, 8.3], [-3.42, 1.6, 9.42], [-1.71, 3.94, 9.79], [-10.28, 6.26, 10.09], [-1.71, 8.63, 10.38], [-1.71, 1.71, 11.43], [-3.43, 3.66, 12.21], [-1.71, 5.97, 12.23], [-0.0, 7.96, 12.36], [-0.0, 1.97, 14.47], [-1.71, 3.96, 14.6], [-0.0, 6.27, 14.62], [-1.72, 8.25, 15.41], [-1.71, 1.39, 16.53], [-3.45, 3.68, 16.72], [-1.72, 5.97, 16.95], [-10.24, 8.39, 17.36], [-10.25, 1.38, 18.75], [-1.79, 3.23, 18.98], [-0.13, 5.64, 19.13], [-1.71, 7.75, 19.14], [-8.57, 2.31, 7.44], [-0.0, 4.33, 7.59], [-8.56, 6.53, 7.94], [-0.0, 8.54, 8.3], [-10.28, 1.6, 9.42], [-8.57, 3.94, 9.79], [-6.85, 6.26, 10.09], [-8.57, 8.63, 10.38], [-8.57, 1.71, 11.43], [-10.28, 3.66, 12.21], [-8.57, 5.97, 12.23], [-6.85, 7.96, 12.36], [-6.85, 1.97, 14.47], [-8.57, 3.96, 14.6], [-6.85, 6.27, 14.62], [-8.55, 8.25, 15.35], [-8.55, 1.34, 16.51], [-10.26, 3.65, 16.76], [-8.59, 6.0, 16.97], [-6.85, 8.33, 17.36], [-6.83, 1.34, 18.62], [-8.47, 3.37, 18.99], [-6.85, 5.72, 19.16], [-8.62, 7.65, 19.46], [-8.59, 4.48, 32.88], [-6.86, 4.48, 30.64], [-7.71, 6.04, 29.48], [-8.56, 4.48, 28.33], [-6.84, 4.49, 26.07], [-8.55, 4.48, 23.83], [-7.67, 6.04, 22.7], [-6.86, 4.43, 21.54], [-3.45, 4.48, 32.88], [-1.72, 4.48, 30.64], [-2.57, 6.04, 29.48], [-3.42, 4.48, 28.33], [-1.7, 4.49, 26.07], [-3.41, 4.46, 23.83], [-2.6, 6.03, 22.72], [-1.72, 4.52, 21.52], [-6.02, 2.93, 32.88], [-4.29, 2.93, 30.64], [-5.14, 4.48, 29.48], [-5.99, 2.93, 28.33], [-4.27, 2.93, 26.07], [-5.99, 2.9, 23.8], [-5.14, 4.45, 22.7], [-4.24, 2.95, 21.5], [-8.59, 1.38, 32.88], [-6.86, 1.38, 30.64], [-7.71, 2.93, 29.48], [-8.56, 1.38, 28.33], [-6.84, 1.38, 26.07], [-8.58, 1.37, 23.78], [-7.74, 2.92, 22.66], [-6.89, 1.47, 21.42], [-0.88, 2.93, 32.88], [-9.43, 2.93, 30.64], [-0.0, 4.48, 29.48], [-0.85, 2.93, 28.33], [-9.41, 2.93, 26.07], [-0.84, 2.92, 23.81], [-10.27, 4.5, 22.69], [-9.51, 2.97, 21.5], [-3.45, 1.38, 32.88], [-1.72, 1.38, 30.64], [-2.57, 2.93, 29.48], [-3.42, 1.38, 28.33], [-1.7, 1.38, 26.07], [-3.43, 1.37, 23.8], [-2.55, 2.92, 22.67], [-1.75, 1.39, 21.49], [-6.02, 9.14, 32.88], [-4.29, 9.14, 30.64], [-5.14, 1.38, 29.48], [-5.99, 9.14, 28.33], [-4.27, 9.14, 26.07], [-6.02, 9.17, 23.79], [-5.16, 1.38, 22.6], [-4.3, 9.14, 21.51], [-8.59, 7.59, 32.88], [-6.86, 7.59, 30.64], [-7.71, 9.14, 29.48], [-8.56, 7.59, 28.33], [-6.84, 7.59, 26.07], [-8.55, 7.61, 23.81], [-7.73, 9.17, 22.59], [-6.86, 7.6, 21.53], [-0.88, 9.14, 32.88], [-9.43, 9.14, 30.64], [-0.0, 1.38, 29.48], [-0.85, 9.14, 28.33], [-9.41, 9.14, 26.07], [-0.86, 9.14, 23.8], [-0.02, 1.37, 22.62], [-9.45, 9.13, 21.48], [-3.45, 7.59, 32.88], [-1.72, 7.59, 30.64], [-2.57, 9.14, 29.48], [-3.42, 7.59, 28.33], [-1.7, 7.59, 26.07], [-3.43, 7.6, 23.84], [-2.58, 9.13, 22.63], [-1.74, 7.5, 21.58], [-6.02, 6.04, 32.88], [-4.29, 6.04, 30.64], [-5.14, 7.59, 29.48], [-5.99, 6.04, 28.33], [-4.27, 6.04, 26.07], [-5.98, 6.03, 23.84], [-5.16, 7.61, 22.71], [-4.38, 6.02, 21.57], [-0.88, 6.04, 32.88], [-9.43, 6.04, 30.64], [-0.0, 7.59, 29.48], [-0.85, 6.04, 28.33], [-9.41, 6.04, 26.07], [-0.84, 6.04, 23.83], [-10.27, 7.59, 22.65], [-9.35, 6.01, 21.55]], "relaxed_positions_A": [[-5.14, 2.31, 7.44], [-6.85, 4.33, 7.59], [-5.14, 6.53, 7.94], [-6.85, 8.54, 8.3], [-6.85, 1.6, 9.42], [-5.14, 3.94, 9.79], [-3.43, 6.26, 10.09], [-5.14, 8.63, 10.38], [-5.14, 1.71, 11.43], [-6.85, 3.66, 12.21], [-5.14, 5.97, 12.23], [-3.43, 7.96, 12.36], [-3.43, 1.97, 14.47], [-5.14, 3.96, 14.6], [-3.43, 6.27, 14.62], [-5.15, 8.26, 15.37], [-5.14, 1.37, 16.51], [-6.86, 3.67, 16.8], [-5.13, 6.0, 16.97], [-3.48, 8.42, 17.39], [-3.49, 1.3, 19.48], [-5.21, 3.37, 18.98], [-3.3, 5.68, 19.18], [-5.11, 7.64, 19.46], [-1.71, 2.31, 7.44], [-3.43, 4.33, 7.59], [-1.71, 6.53, 7.94], [-3.43, 8.54, 8.3], [-3.42, 1.6, 9.42], [-1.71, 3.94, 9.79], [-10.28, 6.26, 10.09], [-1.71, 8.63, 10.38], [-1.71, 1.71, 11.43], [-3.43, 3.66, 12.21], [-1.71, 5.97, 12.23], [0.0, 7.96, 12.36], [0.0, 1.97, 14.47], [-1.71, 3.96, 14.6], [0.0, 6.27, 14.62], [-1.72, 8.25, 15.4], [-1.72, 1.38, 16.48], [-3.44, 3.67, 16.78], [-1.72, 5.97, 16.97], [-10.25, 8.38, 17.36], [-10.28, 1.41, 18.61], [-1.81, 3.27, 19.02], [-0.16, 5.66, 19.16], [-1.7, 7.81, 19.2], [-8.57, 2.31, 7.44], [-0.0, 4.33, 7.59], [-8.56, 6.53, 7.94], [-0.0, 8.54, 8.3], [-10.28, 1.6, 9.42], [-8.57, 3.94, 9.79], [-6.85, 6.26, 10.09], [-8.57, 8.63, 10.38], [-8.57, 1.71, 11.43], [-10.28, 3.66, 12.21], [-8.57, 5.97, 12.23], [-6.85, 7.96, 12.36], [-6.85, 1.97, 14.47], [-8.57, 3.96, 14.6], [-6.85, 6.27, 14.62], [-8.55, 8.24, 15.37], [-8.54, 1.34, 16.5], [-10.26, 3.67, 16.78], [-8.58, 5.97, 16.99], [-6.85, 8.33, 17.36], [-6.84, 1.33, 18.6], [-8.48, 3.35, 18.99], [-6.84, 5.71, 19.22], [-8.63, 7.63, 19.48], [-8.56, 4.45, 32.95], [-6.83, 4.45, 30.71], [-7.68, 6.0, 29.55], [-8.53, 4.45, 28.4], [-6.81, 4.46, 26.14], [-8.55, 4.45, 23.89], [-7.68, 6.01, 22.78], [-6.84, 4.42, 21.57], [-3.42, 4.45, 32.95], [-1.69, 4.45, 30.71], [-2.54, 6.0, 29.55], [-3.39, 4.45, 28.4], [-1.67, 4.46, 26.14], [-3.41, 4.44, 23.9], [-2.6, 5.99, 22.79], [-1.71, 4.5, 21.56], [-5.99, 2.9, 32.95], [-4.26, 2.9, 30.71], [-5.11, 4.45, 29.55], [-5.96, 2.9, 28.4], [-4.24, 2.9, 26.14], [-5.99, 2.88, 23.87], [-5.14, 4.43, 22.77], [-4.24, 2.93, 21.56], [-8.56, 1.35, 32.95], [-6.83, 1.35, 30.71], [-7.68, 2.9, 29.55], [-8.53, 1.35, 28.4], [-6.81, 1.35, 26.14], [-8.58, 1.35, 23.83], [-7.73, 2.9, 22.71], [-6.88, 1.46, 21.47], [-0.85, 2.9, 32.95], [-9.4, 2.9, 30.71], [0.03, 4.45, 29.55], [-0.82, 2.9, 28.4], [-9.38, 2.9, 26.14], [-0.85, 2.89, 23.88], [-10.28, 4.47, 22.76], [-9.49, 2.96, 21.55], [-3.42, 1.35, 32.95], [-1.69, 1.35, 30.71], [-2.54, 2.9, 29.55], [-3.39, 1.35, 28.4], [-1.67, 1.35, 26.14], [-3.44, 1.35, 23.86], [-2.55, 2.9, 22.75], [-1.76, 1.38, 21.56], [-5.99, 9.11, 32.95], [-4.26, 9.11, 30.71], [-5.11, 1.35, 29.55], [-5.96, 9.11, 28.4], [-4.24, 9.11, 26.14], [-6.02, 9.14, 23.83], [-5.16, 1.36, 22.65], [-4.29, 9.11, 21.56], [-8.56, 7.56, 32.95], [-6.83, 7.56, 30.71], [-7.68, 9.11, 29.55], [-8.53, 7.56, 28.4], [-6.81, 7.56, 26.14], [-8.56, 7.58, 23.87], [-7.72, 9.15, 22.62], [-6.85, 7.54, 21.58], [-0.85, 9.11, 32.95], [-9.4, 9.11, 30.71], [0.03, 1.35, 29.55], [-0.82, 9.11, 28.4], [-9.38, 9.11, 26.14], [-0.86, 9.11, 23.85], [-0.02, 1.36, 22.66], [-9.44, 9.11, 21.54], [-3.42, 7.56, 32.95], [-1.69, 7.56, 30.71], [-2.54, 9.11, 29.55], [-3.39, 7.56, 28.4], [-1.67, 7.56, 26.14], [-3.43, 7.57, 23.89], [-2.58, 9.1, 22.68], [-1.73, 7.45, 21.63], [-5.99, 6.0, 32.95], [-4.26, 6.0, 30.71], [-5.11, 7.56, 29.55], [-5.96, 6.0, 28.4], [-4.24, 6.01, 26.14], [-5.99, 6.01, 23.91], [-5.15, 7.57, 22.75], [-4.35, 5.97, 21.61], [-0.85, 6.0, 32.95], [-9.4, 6.0, 30.71], [0.03, 7.56, 29.55], [-0.82, 6.0, 28.4], [-9.38, 6.01, 26.14], [-0.83, 6.01, 23.91], [-10.27, 7.56, 22.7], [-9.37, 5.97, 21.6]], "largest_force_eV_per_A": 0.031}, "run_times": ["structure search with the learned potential PET-MAD and D3 (168 atoms): 194 s on 16 vCPUs (AMD EPYC).", "r²SCAN+rVV10 relaxation of a slab in our DFT code, 5 runs (72 to 168 atoms): 47 to 470 s each on 16 vCPUs (Intel Xeon).", "r²SCAN+rVV10 single point of a slab in our DFT code, 2 runs (168 atoms): 162 to 299 s each on 60 vCPUs (AMD EPYC, Intel Xeon).", "r²SCAN+rVV10 single point of a slab in our DFT code, 3 runs (72 to 96 atoms): 71 to 511 s each on 16 vCPUs (Intel Xeon)."]}